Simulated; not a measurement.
{"formula": "Ta5Nb4Sn2", "space_group": "P-1", "property": "Bader charges", "method": {"name": "r²SCAN, with Bader's analysis of the density", "program": "our DFT code", "known_error": "In our tests on over 100 crystals, our DFT code's and VASP's mean charges of an element differed by 0.01 e in the median, and by about 0.3 e at most, in perchlorates, where our DFT code's match a calculation with all the electrons."}, "notes": ["Sites are numbered by element in the order of the structure's list, and are given only where an element's atoms differ by 0.05 e or more.", "A Bader charge is not an oxidation state: in a salt it's usually smaller, and in an alloy it also counts how the atoms share the space.", "Our own script averages the atoms' charges, and gives any maximum of the density on a bond between two like atoms of a non-metal or metalloid to those atoms.", "Electrons between the atoms, as in an electride, count as an atom's unless the density has a maximum there.", "The values leave out spin–orbit coupling."], "values": {"mean_charges_e": {"Ta": 0.07, "Nb": 0.23, "Sn": -0.63}, "charges_of_unlike_sites_e": {"Ta1": 0.0, "Ta2": 0.06, "Ta3": 0.11}, "mean_basin_volumes_Å3": {"Ta": 18.4, "Nb": 17.5, "Sn": 22.2}}, "structure": {"cell": {"a": 2.929, "b": 7.326, "c": 9.771, "alpha": 90.07, "beta": 83, "gamma": 82.54}, "sites": [["Ta", "1a", 0, 0, 0], ["Ta", "2i", 0.1756, 0.3632, 0.0931], ["Ta", "2i", 0.3173, 0.5602, 0.647], ["Nb", "2i", 0.3674, 0.7241, 0.1715], ["Nb", "2i", 0.4812, 0.9159, 0.7263], ["Sn", "2i", 0.0964, 0.208, 0.5557]], "relaxed_in": "r²SCAN", "starting_structure": "a calculated one from the Alexandria database"}, "ground_state": {"method": "r²SCAN", "program": "our DFT code", "energy_above_hull_meV_per_atom": 129, "magnetic_order": "none"}, "run_times": {"this_property": ["Our DFT code, r²SCAN single point with Bader charges (11 atoms, 510 k-points): 32 s on 16 vCPUs (AMD EPYC)."]}}